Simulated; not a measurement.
{"formula": "BaSnGeO5", "space_group": "C2/c", "property": "band gap", "method": {"name": "HSE06, without phonons or spin–orbit coupling, but for the values that name the coupling", "program": "dft"}, "notes": ["HSE06's band edges were sought on its k-mesh, at points where the ground state's bands lie at or near their edges, and where its own levels pointed to a narrower gap. So a place that symmetry doesn't fix is usually taken from those bands, and is only rough.", "The change that spin–orbit coupling makes to the gap is from HSE06 made self-consistent with it.", "Coordinates of k are in the reciprocal axes of the conventional cell."], "structure": {"cell": {"a": 7.101, "b": 9.57, "c": 7.412, "beta": 113.46}, "sites": [["Ba", "4e", 0, 0.3382, 0.25], ["Sn", "4a", 0, 0, 0], ["Ge", "4e", 0, 0.6918, 0.25], ["O", "4e", 0, 0.0688, 0.25], ["O", "8f", 0.096, 0.2026, 0.6099], ["O", "8f", 0.1896, 0.4205, 0.9142]], "relaxed_in": "r²SCAN", "starting_structure": "a calculated one from the Alexandria database"}, "values": {"band_gap_eV": 4.06, "gap_type": "indirect", "valence_top_at": "near k = (0.41, 0.07, −0.03)", "conduction_bottom_at": "Γ", "least_direct_gap_eV": 4.17, "least_direct_gap_at": "Γ", "band_gap_with_spin_orbit_eV": 4.06, "least_direct_gap_with_spin_orbit_eV": 4.17}, "ground_state": {"method": "r²SCAN", "program": "dft", "energy_above_hull_meV_per_atom": 19, "band_gap_eV": 3.01, "band_gap_with_spin_orbit_eV": 3.02, "magnetic_order": "none"}, "notes_on_the_results": {"on_the_method": {"known_error": "In our tests on crystals other than halides to which it gave 4 to 6 eV, HSE06 missed 14 measured band gaps by 0.4 eV on average, nearly always too narrow, and 28 edges of absorption by as much, either way."}}, "run_times": {"this_property": ["HSE06 single point with band energies, 2 runs (16 atoms): 22 s (24 k-points, bands at 3 k-points) and 23 s (3×3×3 k-mesh, bands at 1 k-point) on 16 vCPUs (AMD EPYC).", "HSE06+SOC single point with band energies (16 atoms, 3×3×3 k-mesh, bands at 1 k-point): 2.9 min on 16 vCPUs (AMD EPYC).", "Together these used 58 vCPU-minutes."]}}